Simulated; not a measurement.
{"formula": "ZrTi2O6", "space_group": "P1", "property": "piezoelectric response", "method": {"name": "r²SCAN, from the Berry phases and stresses of strained cells, the Born charges and the vibrations at Γ, at 0 K", "program": "dft", "known_error": "In our tests of r²SCAN on three crystals like wurtzite, d₃₃ was 2 to 20% from the measured one, and a soft crystal's coefficients, or those whose electrons' and atoms' parts largely cancel, can be much further off."}, "notes": ["The coefficients are the independent ones of one domain, in Voigt's notation, with x along a and y in the plane of a and b. e is for a held strain, and d for a free crystal. Both change sign in the inverted crystal.", "The remaining notes are on the crystal's structure and ground state.", "In a wide-gap oxide of Ti, V, Nb, Ta, Mo or W, the gap in r²SCAN is typically 0 to 15% below the measured edge of absorption, by our tests."], "structure": {"cell": {"a": 4.721, "b": 5.544, "c": 15.002, "alpha": 89.94, "beta": 88.8, "gamma": 89.93}, "sites": [["Zr", "1a", 0, 0, 0], ["Zr", "1a", 0.0108, 0.9789, 0.3289], ["Zr", "1a", 0.4954, 0.1112, 0.5041], ["Zr", "1a", 0.9803, 0.595, 0.8342], ["Ti", "1a", 0.4764, 0.489, 0.664], ["Ti", "1a", 0.5022, 0.4764, 0.3324], ["Ti", "1a", 0.4988, 0.4731, 1.0024], ["Ti", "1a", 0.4814, 0.123, 0.8305], ["Ti", "1a", 0.5136, 0.1151, 0.1677], ["Ti", "1a", 0.9873, 0.6203, 0.5009], ["Ti", "1a", 1.0081, 0.6047, 0.1646], ["Ti", "1a", 0.9811, 0.9838, 0.6707], ["O", "1a", 0.186, 0.9127, 0.5623], ["O", "1a", 0.2023, 0.6887, 0.7183], ["O", "1a", 0.2315, 0.6754, 0.0566], ["O", "1a", 0.2268, 0.9047, 0.8852], ["O", "1a", 0.2505, 0.9011, 0.2165], ["O", "1a", 0.2469, 0.6807, 0.3939], ["O", "1a", 0.226, 0.1918, 0.7287], ["O", "1a", 0.2728, 0.4139, 0.2248], ["O", "1a", 0.2549, 0.421, 0.5584], ["O", "1a", 0.2598, 0.3918, 0.9027], ["O", "1a", 0.29, 0.1973, 0.3887], ["O", "1a", 0.309, 0.1849, 0.0624], ["O", "1a", 0.6663, 0.4175, 0.7723], ["O", "1a", 0.7154, 0.1908, 0.2729], ["O", "1a", 0.7207, 0.2028, 0.9309], ["O", "1a", 0.713, 0.1907, 0.6181], ["O", "1a", 0.7413, 0.4151, 0.4414], ["O", "1a", 0.7562, 0.4023, 0.1044], ["O", "1a", 0.7387, 0.686, 0.6071], ["O", "1a", 0.7535, 0.6922, 0.949], ["O", "1a", 0.7458, 0.9162, 0.7766], ["O", "1a", 0.7807, 0.9062, 0.117], ["O", "1a", 0.7817, 0.6683, 0.2739], ["O", "1a", 0.7845, 0.8968, 0.443]], "relaxed_in": "r²SCAN", "starting_structure": "a calculated one from the Materials Project"}, "values": {"largest_longitudinal_e_C_per_m2": 0.74, "largest_longitudinal_d_pC_per_N": 3.9, "largest_shear_d_pC_per_N": 6.0, "size_of_hydrostatic_d_pC_per_N": 4.0, "largest_longitudinal_g_mV_m_per_N": 10.6, "largest_thickness_coupling_k2_percent": 0.4, "largest_shear_thickness_coupling_k2_percent": 0.5, "largest_clamped_film_e31f_C_per_m2": 0.59, "largest_harvesting_figure_GPa": 0.68, "e_C_per_m2": {"e11": -0.48, "e12": -0.74, "e13": -0.48, "e14": 0.07, "e15": -0.09, "e16": -0.02, "e21": 0.0, "e22": 0.14, "e23": 0.02, "e24": 0.0, "e25": 0.28, "e26": -0.21, "e31": -0.05, "e32": 0.15, "e33": -0.05, "e34": 0.09, "e35": -0.14, "e36": 0.06}, "d_pC_per_N": {"d11": 1.0, "d12": -3.8, "d13": -1.1, "d14": 2.0, "d15": 0.6, "d16": -1.0, "d21": -0.1, "d22": 0.2, "d23": -0.1, "d24": 1.2, "d25": 3.0, "d26": -3.7, "d31": -0.9, "d32": 1.6, "d33": 0.0, "d34": 1.3, "d35": -1.9, "d36": 0.9}}, "ground_state": {"method": "r²SCAN", "program": "dft", "energy_above_hull_meV_per_atom": 32, "magnetic_order": "none"}, "notes_on_the_results": {"notes": ["Elastic constants, with the atoms free and no field: C₁₁ = 339, C₁₂ = 162, C₁₃ = 178, C₂₂ = 221, C₂₃ = 79.0, C₃₃ = 329, C₄₄ = 49.9, C₅₅ = 100 and C₆₆ = 64.8 GPa, among others.", "The longitudinal e is largest in size along (x, y, z) = (0.70, −0.56, 0.45), at −0.74 C/m². Of that, −0.01 comes from the electrons with the atoms held, and −0.73 from the atoms' shifts, to which the vibration at 100 cm⁻¹ (50% Zr, 28% Ti and 23% O, by kinetic energy) gives −0.47.", "A plate's most nearly longitudinal thickness vibration has a coupling k² of up to 0.4%, with the plate's normal along (x, y, z) = (0.51, −0.83, 0.25). Along it, the static permittivity with the cell held is 38.2, and the stiffness against stretching is 279 GPa. A shear thickness vibration's k² is up to 0.5%, with the normal along (x, y, z) = (−0.05, −0.87, 0.49). Its motion is along (x, y, z) = (0.99, 0.05, −0.15), with an e of 0.32 C/m² in size and a stiffness at zero field of 67.2 GPa. The static permittivity along that normal is 35.5.", "In a film that its substrate holds in the plane, the transverse coefficient e₃₁,f, which is the charge on its faces for a stretch in the plane, is up to 0.59 C/m² in size, with the film's normal along (x, y, z) = (−0.85, 0.06, 0.52). With that normal, e₃₁,f is +0.59 C/m² for a stretch along (x, y, z) = (0.06, 1.00, 0.00), against +0.22 for one across that. Of the +0.59, +0.02 comes from the electrons with the atoms held, and +0.57 from the atoms' shifts, to which the vibration at 136 cm⁻¹ (39% Ti, 32% Zr and 29% O, by kinetic energy) gives +0.49. The harvesting figure e₃₁,f²/ε is up to 0.68 GPa, with the normal along (x, y, z) = (−0.15, 0.99, 0.00), where e₃₁,f is 0.41 C/m² in size and the film's relative permittivity is 27.3.", "In size, the largest longitudinal d is 3.9 pC/N, along (x, y, z) = (−0.54, −0.75, 0.38). The largest voltage coefficient g of a plate with electrodes on its faces, which is d over the free crystal's permittivity, both along its normal, is 10.6 mV m/N, along (x, y, z) = (0.43, 0.87, −0.25). The largest shear coefficient of any cut is 6.0 pC/N in size, with the field along (x, y, z) = (0.87, 0.45, −0.19), and the shear in a plane that contains the field. The hydrostatic coefficient, which is the polarisation that an equal pressure on all sides gives, is 4.0 pC/N in size."]}, "run_times": {"this_property": ["r²SCAN DFPT Γ-point phonons, permittivity and Born charges with their ground state (36 atoms, 24 k-points, further k-points of its own for the field's response): 8 s on one H100 GPU.", "r²SCAN single point with Berry-phase polarisation, 13 runs (36 atoms, 60 k-points): 3.3 to 9.7 min each on 4 vCPUs, summing to 75 min.", "Together these used 5.0 vCPU-hours and 8 s of an H100."]}}